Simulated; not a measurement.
{"material": "amorphous SiO₂/largely crystalline HfO₂ with an oxide layer of 75% B and 25% Zr", "family": "dipole layers between amorphous silica and largely crystalline hafnia", "design": {"dopant": "B", "codopant": "Zr", "share": 25}, "added_cations_1e14_per_cm2": {"B": 5.44, "Zr": 1.81}, "method": "Learned potentials made this structure. NEP89 quenched the two films, and PET-MAD relaxed them, and then, with every mass set to 25 u, melted the middle of the stack at 5000 K, held it at 3200 K for 4.5 ps, cooled it to 1400 K in 9 ps and then to 100 K, and relaxed it. r²SCAN at 500 eV (PAW, Γ point, dipole correction) then relaxed it for up to 12 steps, towards 0.12 eV/Å. Atoms tagged 0 stayed where the potentials put them, and those tagged 2 moved as one body. The undoped stacks' and crystalline oxides' values were calculated beforehand in the DFT code, with the same PAW files. A threshold shift is the vacuum step of a blank, which is the same stack with a layer of HfO₂, less this stack's.", "check_against_measurements": "This method missed its check: for six elements, differences between mean shifts were 0.32 V off, where 0.25 was allowed and predicting no change gives 0.44. That supports a large change's direction, and not its size. The other quantities are unchecked. No measured shift was compared for B. No measured shift was compared for Zr.", "limits": "There is no silicon channel, gate metal or fixed charge, and the layer was put at the interface by hand. The potentials have no explicit long-range electrostatics. PET-MAD's energies favour large dipoles more than r²SCAN's do, so it probably exaggerates differences between layers. The slab's free faces can set its gap. The melt's height is fixed by an assumed volume for each oxide, which the added thickness mostly repeats.", "note": "This is one small glass. Its step scatters from glass to glass by 0.6 to 1.2 V, depending on the layer, so only the mean of many is a prediction. A state's shares are as the DFT code divides it among the atoms, and another division would give other shares.", "zero_of_the_shifts": "The blank only adds HfO₂ to HfO₂, which should shift nothing, yet its vacuum step lies 0.26 ± 0.05 V from that of the stack with no layer, for an unknown cause. So the zero of these shifts is unsure by about that much, and those from the blank were mostly more negative than the measured ones. This layer's mean shift is negative from the blank and positive from the stack with no layer, so the calculation doesn't show which way it moves a threshold.", "threshold_shift_of_all_cells_V": {"mean": -0.006, "standard_error": 0.083, "cells": 126, "mean_from_the_stack_with_no_layer": 0.252}, "r2SCAN": {"vacuum_step_hafnia_less_silica_eV": -1.824, "slab_gap_eV": 4.119, "highest_filled_state_shares": {"O": 0.95, "Si": 0.01, "Hf": 0.01, "B": 0.02, "Zr": 0.01}, "lowest_empty_state_shares": {"O": 0.39, "Si": 0.0, "Hf": 0.61, "B": 0.0, "Zr": 0.0}, "threshold_shift_V": -0.006, "largest_force_left_eV_per_angstrom": 0.095, "dopants": {"B": {"effective_coordination_number": 2.98, "oxygen_bond_angstrom": 1.368, "share_of_its_oxygens_on_Si": 0.27, "share_of_its_oxygens_on_Hf": 0.47}, "Zr": {"effective_coordination_number": 5.0, "oxygen_bond_angstrom": 2.066, "share_of_its_oxygens_on_Si": 0.44, "share_of_its_oxygens_on_Hf": 0.56}}, "Si_O_Si_bridges": 40, "oxygens_on_one_Si": 16, "O_O_bonds": 0}, "structure_from_the_learned_potentials": {"cell_angstrom": [10.5, 10.5, 29.0], "elements": "O O Si O O Si O O O O Si Si O Si O O Si Si Si O Si O O O Si Si O O O O Si Si O O O O Si O O O O O Si O Si Si O Si O O O O Si O O O O O O O O Si O Si Si Si O O Si O O O O O Hf O O O O O O Hf Hf Hf Hf O Hf Hf O O O O O O O Hf O Hf O O O O O O Hf O Hf Hf O O Hf O Hf O O O O O Hf Hf Hf O O Hf O O O Hf O O O Hf Hf O O Hf O O O O Hf Hf O O O B Zr O Zr O O O O B O O O O O O B B B O B", "tags": "100111001101111001110010100101000110100000010100001100010110011111110101211221212111122111112222212112211222112221221111111122221112212212112222111111111111111111111", "positions_angstrom": [[8.228, 3.04, 12.551], [4.109, 6.675, 7.489], [1.584, 4.051, 8.012], [6.958, 5.446, 13.564], [6.514, 3.618, 10.752], [2.72, 3.338, 10.459], [2.352, 7.379, 5.735], [8.678, 5.124, 7.629], [2.62, 1.793, 10.0], [8.878, 3.384, 9.755], [1.629, 8.667, 6.456], [8.078, 3.794, 11.126], [0.665, 8.158, 10.474], [2.038, 8.349, 9.638], [3.73, 6.603, 13.019], [1.655, 8.47, 8.082], [7.398, 9.168, 8.545], [4.106, 7.075, 11.514], [7.693, 9.302, 11.693], [0.49, 1.947, 12.306], [3.836, 0.393, 6.314], [2.869, 3.189, 7.544], [1.632, 2.943, 14.469], [0.127, 3.354, 7.848], [1.164, 3.266, 12.931], [7.943, 5.652, 6.265], [7.91, 9.407, 5.445], [7.494, 7.75, 12.136], [6.96, 10.434, 7.625], [3.021, 7.181, 10.273], [5.672, 6.67, 7.908], [6.789, 10.482, 6.004], [5.194, 10.15, 5.764], [2.713, 9.78, 9.904], [4.785, 8.523, 11.503], [5.534, 3.272, 6.67], [7.987, 6.289, 12.624], [0.074, 8.82, 5.968], [6.182, 8.06, 8.604], [6.534, 6.389, 6.577], [7.602, 4.289, 5.392], [2.514, 9.981, 6.062], [3.943, 3.288, 6.314], [4.892, 0.473, 10.397], [9.007, 8.393, 6.171], [5.977, 8.149, 16.638], [3.984, 0.674, 7.919], [2.973, 6.073, 6.483], [8.116, 2.613, 7.295], [3.692, 1.853, 5.56], [2.504, 3.558, 12.047], [1.665, 4.23, 9.625], [9.042, 3.619, 8.143], [3.614, 4.779, 5.66], [7.008, 1.477, 5.36], [5.23, 5.938, 11.221], [8.846, 6.849, 5.618], [9.384, 6.451, 13.453], [3.914, 0.129, 12.835], [8.65, 8.45, 7.769], [5.913, 5.393, 8.876], [3.557, 0.585, 9.488], [6.496, 10.214, 12.29], [6.942, 0.44, 16.239], [4.982, 10.094, 11.761], [5.466, 4.692, 10.235], [8.352, 5.4, 11.309], [4.152, 3.844, 10.0], [7.038, 2.917, 6.129], [7.764, 9.497, 10.07], [1.665, 5.462, 7.234], [5.861, 9.688, 16.128], [0.483, 6.046, 23.634], [10.269, 0.809, 17.84], [0.585, 7.895, 19.555], [8.123, 7.787, 21.625], [5.402, 0.792, 21.82], [6.851, 0.992, 17.814], [8.167, 2.535, 23.58], [1.777, 9.74, 19.536], [0.477, 2.546, 23.639], [3.223, 9.262, 18.275], [0.159, 0.126, 12.972], [8.726, 9.557, 18.097], [2.311, 5.87, 17.053], [0.476, 9.548, 23.64], [6.875, 4.286, 23.207], [6.068, 7.94, 19.573], [7.183, 9.611, 19.598], [3.522, 4.98, 15.699], [5.848, 4.895, 18.15], [10.006, 8.098, 17.976], [8.123, 4.284, 21.622], [8.167, 9.532, 23.586], [5.402, 4.291, 21.817], [1.625, 7.797, 23.211], [0.152, 0.794, 21.823], [0.557, 0.885, 19.646], [2.873, 7.803, 21.624], [4.858, 2.438, 19.949], [7.225, 7.955, 17.72], [8.123, 0.783, 21.627], [5.402, 7.794, 21.819], [0.845, 4.726, 17.756], [3.503, 2.593, 18.39], [0.15, 7.796, 21.824], [4.287, 2.542, 22.106], [6.873, 7.787, 23.21], [5.674, 7.104, 15.506], [10.368, 6.036, 20.041], [1.623, 0.796, 23.214], [8.172, 6.031, 23.58], [9.538, 2.541, 22.109], [4.693, 9.397, 19.981], [5.726, 2.54, 23.634], [2.918, 9.548, 23.585], [4.955, 6.157, 19.921], [4.124, 0.628, 18.262], [0.597, 4.171, 19.642], [7.537, 3.268, 14.457], [0.325, 1.898, 16.048], [0.923, 6.678, 12.292], [2.12, 7.313, 15.706], [5.771, 0.696, 19.475], [2.874, 4.294, 21.621], [2.924, 6.046, 23.575], [2.921, 2.549, 23.583], [9.54, 6.04, 22.108], [9.822, 9.661, 20.003], [4.823, 7.975, 17.851], [2.252, 7.333, 18.537], [9.536, 9.543, 22.112], [6.872, 0.786, 23.212], [3.505, 4.766, 18.582], [5.73, 6.04, 23.631], [4.29, 6.043, 22.103], [9.263, 2.895, 15.41], [0.152, 4.291, 21.823], [6.708, 4.343, 16.02], [1.858, 2.507, 19.577], [1.628, 4.294, 23.209], [4.286, 9.544, 22.11], [5.725, 9.539, 23.638], [2.873, 0.8, 21.628], [3.198, 9.06, 14.456], [4.771, 5.242, 18.915], [4.96, 5.664, 14.274], [3.679, 0.857, 15.016], [3.635, 2.821, 15.154], [1.209, 9.028, 12.589], [4.906, 3.057, 16.924], [6.765, 1.544, 15.1], [8.371, 10.176, 16.251], [2.507, 8.611, 15.552], [0.21, 4.553, 13.006], [9.005, 9.915, 12.357], [0.35, 0.395, 14.872], [2.22, 2.382, 16.857], [9.863, 2.644, 19.965], [2.32, 9.482, 16.601], [0.027, 5.9, 12.928], [5.856, 4.09, 17.003], [3.617, 10.331, 14.152], [5.039, 3.621, 13.996], [0.89, 7.963, 11.828]]}, "structure_after_r2SCAN": {"cell_angstrom": [10.5, 10.5, 29.0], "elements": "O O Si O O Si O O O O Si Si O Si O O Si Si Si O Si O O O Si Si O O O O Si Si O O O O Si O O O O O Si O Si Si O Si O O O O Si O O O O O O O O Si O Si Si Si O O Si O O O O O Hf O O O O O O Hf Hf Hf Hf O Hf Hf O O O O O O O Hf O Hf O O O O O O Hf O Hf Hf O O Hf O Hf O O O O O Hf Hf Hf O O Hf O O O Hf O O O Hf Hf O O Hf O O O O Hf Hf O O O B Zr O Zr O O O O B O O O O O O B B B O B", "tags": "100111001101111001110010100101000110100000010100001100010110011111110101211221212111122111112222212112211222112221221111111122221112212212112222111111111111111111111", "positions_angstrom": [[8.352, 3.376, 12.607], [4.109, 6.675, 7.489], [1.584, 4.051, 8.012], [7.129, 5.812, 13.606], [6.542, 3.825, 10.897], [2.753, 3.453, 10.464], [2.352, 7.379, 5.735], [8.678, 5.124, 7.629], [2.642, 1.909, 10.01], [8.857, 3.496, 9.771], [1.629, 8.667, 6.456], [8.126, 4.023, 11.138], [0.736, 8.327, 10.552], [2.065, 8.471, 9.637], [3.92, 7.025, 13.069], [1.655, 8.47, 8.082], [7.398, 9.168, 8.545], [4.216, 7.35, 11.504], [7.796, 9.548, 11.653], [0.554, 2.179, 12.362], [3.836, 0.393, 6.314], [2.869, 3.189, 7.544], [1.727, 3.312, 14.485], [0.127, 3.354, 7.848], [1.24, 3.514, 12.934], [7.943, 5.652, 6.265], [7.91, 9.407, 5.445], [7.572, 8.022, 12.148], [6.96, 10.434, 7.625], [3.096, 7.365, 10.302], [5.672, 6.67, 7.908], [6.789, 10.482, 6.004], [5.194, 10.15, 5.764], [2.717, 9.911, 9.886], [4.89, 8.802, 11.444], [5.534, 3.272, 6.67], [8.122, 6.57, 12.564], [0.074, 8.82, 5.968], [6.182, 8.06, 8.604], [6.534, 6.389, 6.577], [7.602, 4.289, 5.392], [2.514, 9.981, 6.062], [3.943, 3.288, 6.314], [4.945, 0.678, 10.324], [9.007, 8.393, 6.171], [6.119, 8.743, 16.698], [3.984, 0.674, 7.919], [2.973, 6.073, 6.483], [8.116, 2.613, 7.295], [3.692, 1.853, 5.56], [2.573, 3.74, 12.044], [1.676, 4.299, 9.617], [9.042, 3.619, 8.143], [3.614, 4.779, 5.66], [7.008, 1.477, 5.36], [5.272, 6.154, 11.206], [8.846, 6.849, 5.618], [9.547, 6.766, 13.319], [4.097, 0.507, 12.788], [8.65, 8.45, 7.769], [5.913, 5.393, 8.876], [3.571, 0.701, 9.475], [6.62, 10.495, 12.228], [7.044, 1.023, 16.247], [5.102, 10.371, 11.714], [5.479, 4.84, 10.298], [8.396, 5.643, 11.256], [4.189, 3.964, 10.052], [7.038, 2.917, 6.129], [7.812, 9.601, 10.031], [1.665, 5.462, 7.234], [5.99, 10.258, 16.125], [0.653, 6.775, 23.675], [10.386, 1.428, 17.884], [0.727, 8.61, 19.595], [8.293, 8.517, 21.666], [5.572, 1.521, 21.862], [6.942, 1.613, 17.805], [8.337, 3.265, 23.621], [1.914, 10.464, 19.566], [0.647, 3.276, 23.68], [3.367, 9.949, 18.326], [0.247, 0.359, 13.012], [8.858, 10.252, 18.143], [2.469, 6.537, 17.109], [0.646, 10.278, 23.682], [7.045, 5.016, 23.248], [6.226, 8.649, 19.64], [7.327, 10.327, 19.659], [3.606, 5.58, 15.732], [6.027, 5.515, 18.18], [10.143, 8.802, 18.029], [8.293, 5.014, 21.663], [8.337, 10.262, 23.627], [5.572, 5.021, 21.858], [1.795, 8.527, 23.252], [0.322, 1.523, 21.864], [0.673, 1.59, 19.684], [3.043, 8.532, 21.666], [4.986, 3.148, 19.98], [7.362, 8.617, 17.798], [8.293, 1.513, 21.668], [5.572, 8.524, 21.86], [1.008, 5.414, 17.796], [3.595, 3.292, 18.446], [0.32, 8.526, 21.866], [4.457, 3.272, 22.147], [7.043, 8.517, 23.251], [5.847, 7.64, 15.608], [10.481, 6.76, 20.086], [1.793, 1.526, 23.256], [8.342, 6.761, 23.621], [9.708, 3.27, 22.15], [4.838, 10.103, 20.023], [5.896, 3.269, 23.675], [3.088, 10.278, 23.626], [5.178, 6.836, 19.95], [4.234, 1.331, 18.325], [0.659, 4.878, 19.658], [7.719, 3.773, 14.492], [0.476, 2.321, 16.022], [1.189, 6.91, 12.384], [2.187, 7.987, 15.811], [5.897, 1.406, 19.498], [3.044, 5.024, 21.662], [3.093, 6.776, 23.616], [3.091, 3.279, 23.624], [9.71, 6.77, 22.149], [9.957, 10.375, 20.055], [4.961, 8.642, 17.909], [2.392, 8.032, 18.607], [9.706, 10.273, 22.153], [7.042, 1.516, 23.253], [3.686, 5.476, 18.626], [5.9, 6.77, 23.672], [4.46, 6.773, 22.144], [9.431, 3.363, 15.432], [0.322, 5.021, 21.864], [6.87, 4.868, 16.064], [1.951, 3.24, 19.644], [1.798, 5.024, 23.25], [4.456, 10.273, 22.151], [5.895, 10.269, 23.679], [3.043, 1.53, 21.669], [3.329, 9.615, 14.506], [4.968, 5.916, 18.946], [5.13, 6.175, 14.368], [3.865, 1.434, 14.91], [3.733, 3.36, 15.207], [1.325, 9.277, 12.641], [5.011, 3.689, 16.98], [6.845, 2.105, 15.102], [8.493, 10.803, 16.279], [2.623, 9.262, 15.62], [0.284, 4.799, 12.942], [9.125, 10.167, 12.284], [0.432, 0.766, 14.898], [2.333, 2.936, 16.916], [9.955, 3.338, 19.994], [2.483, 10.177, 16.643], [0.197, 6.153, 12.882], [6.005, 4.677, 17.05], [3.789, 10.849, 14.115], [5.113, 4.164, 14.07], [1.05, 8.188, 11.896]]}, "run_times": ["melt and quench of 2 cells with the learned potential PET-MAD, 64 runs (165 atoms): 2,003 to 8,393 s each on 4 vCPUs (AMD EPYC, Intel Xeon).", "r²SCAN relaxation, 128 runs (165 atoms): 113 to 844 s each on 16 vCPUs (AMD EPYC, Intel Xeon).", "HSE06 single point, 4 runs (165 atoms): 447 to 680 s each on 16 vCPUs (AMD EPYC, Intel Xeon)."]}